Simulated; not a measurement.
{"formula": "CsIn3O5", "space_group": "Pnma", "property": "spin–orbit splittings at the band edges", "method": {"name": "r²SCAN with spin–orbit coupling", "program": "dft", "known_error": "In our tests on 11 semiconductors with no atom heavier than tellurium, r²SCAN's split-off energies were typically 5% under the measured ones (in Carrier and Wei, arXiv:cond-mat/0403409), while its gaps are usually too narrow, and its spin splittings have had only one test against measurement (Sakano et al., arXiv:1205.3005)."}, "notes": ["The bands, and so the gap, were made self-consistent with spin–orbit coupling, with no atom moved.", "The crystal has an inversion, which with time reversal keeps every level twofold, so no band's spins are split.", "Coordinates of k are in the reciprocal axes of the conventional cell.", "The remaining notes are on the crystal's structure and ground state.", "The gap of an oxide of Zn, Cd, In or tetravalent Sn in r²SCAN is often half the real one."], "structure": {"cell": {"a": 10.181, "b": 3.358, "c": 16.517}, "sites": [["Cs", "4c", 0.0345, 0.25, 0.121], ["In", "4c", 0.104, 0.25, 0.6652], ["In", "4c", 0.1861, 0.25, 0.3206], ["In", "4c", 0.3557, 0.25, 0.9903], ["O", "4c", 0.0251, 0.25, 0.4237], ["O", "4c", 0.2179, 0.25, 0.5578], ["O", "4c", 0.2283, 0.25, 0.8899], ["O", "4c", 0.3141, 0.25, 0.2205], ["O", "4c", 0.4266, 0.25, 0.7723]], "relaxed_in": "r²SCAN", "starting_structure": "a calculated one from the Materials Project"}, "values": {"r²SCAN_gap_without_the_coupling_eV": 2.15, "r²SCAN_gap_with_the_coupling_eV": 2.15, "valence_top_at": "near k = (0, 0.44, 0)", "conduction_bottom_at": "Γ", "valence_spin_splitting_meV": 0, "valence_spin_splitting_coefficient_α_eV_Å": 0, "conduction_spin_splitting_meV": 0, "conduction_spin_splitting_coefficient_α_eV_Å": 0}, "ground_state": {"method": "r²SCAN", "program": "dft", "energy_above_hull_meV_per_atom": 0, "magnetic_order": "none"}, "notes_on_the_results": {"notes": ["Without the coupling, neither edge is a threefold level that lies clear of the other bands, so no split-off energy is given."]}, "run_times": {"this_property": ["r²SCAN+SOC single point with band energies (36 atoms, 20 k-points, with a search for the band edges over many further k-points): 39 s on 16 vCPUs (AMD EPYC)."]}}